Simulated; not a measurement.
{"property": "how strain changes a hop's barrier", "host": "zircon-type ZrSiO4", "formula": "ZrSiO4", "defect": "an interstitial vanadium", "symbol": "V_i", "method": "Plane-wave PAW DFT, in a supercell of 180 sites with one k-point away from Γ, Gaussian smearing of 0.01 eV and no symmetry, at 0 K and without vibrations, dispersion or spin–orbit coupling. The starts are the lowest form and the highest saddle of the lowest path for long-range travel that a search with elastic bands had found in r²SCAN, without strain and with an older build. r²SCAN relaxed the atoms to 0.005 eV/Å without strain, and to 0.01 at each strain of the series. The saddle, to twice those forces, came from a minimum-mode search that tested its curvature and order once but not its ends, and was mostly followed by relaxations across that mode and our own Newton steps along it. HSE06 and PBEsol each moved the atoms again, without strain. Each method has its own lattice and elastic constants, and its cutoff's middle is 570 eV in r²SCAN, 510 eV in HSE06 and 510 eV in PBEsol. Each relaxed cell was searched for lower electronic states, with an open shell's net spin held. A strained one starts from the unstrained structure and magnetic order, so another form may come lower under strain. Dipoles come from the stress less the perfect supercell's, averaged over the defect's own symmetry. Charged formation energies have Kumagai and Oba's correction, with r²SCAN's static permittivity and its slope in the strain. Their dipoles take the band edge's own slope, in place of the program's estimated offset. A barrier is a plain difference of energies.", "known_error": "This kind missed its check against measurements. The main methods missed five measured migration volumes, all small, by 93% of their mean size on average. Only one was in a host with a gap, germanium, where r²SCAN has the right sign but over twice the size. No saddle's anisotropy was checked. A migration volume can depend on the supercell's size, mostly in oxides and Ge. In r²SCAN a larger supercell changed 13 of 77 migration volumes by over 10% and 0.5 Å³, with a median of 19% among those. Ten of them were among the 32 in oxides, and two among the five in Ge.", "definitions": "Strain and stress are positive in tension. The conventional cell's a lies along x and its b in the plane of x and y, and tensors are listed as xx, yy, zz, yz, xz and xy. The elastic dipole is minus the formation energy's slope in the strain, with the atoms' chemical potentials fixed. The relaxation volume is that energy's slope in the pressure, where 1 Å³ is 6.24 meV/GPa. It's the crystal's change of volume at a fixed number of sites. An atom's listed neighbours are only its nearest, and may leave out bonds that are over about a tenth longer. A charged defect's values depend on where its electrons go, and have the Fermi level tied to the valence band's top unless they name the conduction band. Where a strain splits either edge, dipoles and slopes take its mean. The barrier is the saddle's energy over the lowest form's, which needn't lie beside it, and leaves out the defect's formation. The migration dipole is the saddle's less the mean over the lowest form's orientations, and a positive migration volume means that pressure raises the barrier. Under biaxial strain the crystal is a film on the named plane with a free face, and under uniaxial stress a bar along the named direction with free sides, both by linear elasticity. Slopes are for the printed orientation under each equivalent plane or direction. The series takes at each sign the one that lowers the energy most, as if the defect could turn, and does so for the form and the saddle separately, so it gives the easiest copy of this hop, which needn't be enough for long-range travel. The barrier's slopes hold only while a strain splits the lowest form's orientations by less than kT.", "notes": ["This charge needn't be the stable one at a given Fermi level.", "Without strain, one such path runs only along one line, or any equivalent one, and the search found none as low that spreads further.", "All the methods share a supercell and k-point that needn't have the host's symmetry. Where an unpaired electron has nearly equal orbitals to choose from, that can pick one or turn the dipole."], "host_crystal": {"space_group": "I4_1/amd", "a_b_c_Å": {"r²SCAN": [6.623, 6.623, 5.988], "HSE06": [6.616, 6.616, 5.966], "PBEsol": [6.616, 6.616, 5.976]}, "volume_per_atom_Å3": {"r²SCAN": 10.94, "HSE06": 10.88, "PBEsol": 10.9}, "bulk_modulus_GPa": {"r²SCAN": 223, "HSE06": 223, "PBEsol": 217}, "elastic_constants_in_r²SCAN_GPa": {"C11": 417, "C12": 66, "C13": 154, "C33": 480, "C44": 110, "C66": 49}, "band_gap_eV": {"r²SCAN": 5.24, "HSE06": 6.49, "PBEsol": 4.7}, "gap_under_pressure_meV_per_GPa": {"r²SCAN": 27.6, "HSE06": 27.5, "PBEsol": 25.8}}, "lowest_form": {"charge": 2, "net_spin_μB": 3, "structure_in_r²SCAN": {"point_group_within_0.04_Å": "2", "in_words": "One V lies between the sites, with 6 O at 1.98 to 2.13 Å, 2 Si at 2.56 Å and 2 Zr at 2.75 Å. The host's other largest moves are O by 0.31 Å and O by 0.31 Å. The largest moments, in μB, are 2.31 on V, 0.11 on Zr and 0.11 on Zr.", "nearest_atoms_Å": ["V 0.00 0.00 0.00", "O 1.93 -0.34 0.30", "O -1.93 -0.35 -0.29", "O 0.44 1.67 -1.15", "O -0.43 1.66 1.15", "O 0.40 -1.41 -1.54", "O -0.40 -1.41 1.54", "Si -1.82 -1.64 0.75", "Si 1.82 -1.64 -0.74", "Zr -1.81 1.90 -0.80", "Zr 1.82 1.90 0.81"]}, "Bader_charges_and_volumes_in_r²SCAN": "V +1.51 e and 8.4 Å³; the perfect host's O -1.52 e and 13.3 Å³; the perfect host's Si +3.32 e and 2.8 Å³; the perfect host's Zr +2.77 e and 9.6 Å³", "elastic_dipole_eV": {"r²SCAN": [20.2, 11.2, 8.3, 0.0, -1.7, 0.0], "HSE06": [19.9, 10.7, 8.8, 0.0, -1.8, 0.0], "PBEsol": [17.9, 9.4, 9.0, 0.0, -2.0, 0.0]}, "relaxation_volume_Å3": {"r²SCAN": 10.1, "HSE06": 10.0, "PBEsol": 9.3}, "relaxation_volume_with_the_Fermi_level_at_the_conduction_band_Å3": {"r²SCAN": 19.0, "HSE06": 18.9, "PBEsol": 17.6}}, "saddle": {"charge": 2, "net_spin_μB": 3, "structure_in_r²SCAN": {"point_group_within_0.04_Å": "1", "in_words": "One V lies between the sites, with 4 O at 1.96 to 2.03 Å, 1 O at 2.21 Å, 1 Si at 2.58 Å and 1 Zr at 2.60 Å. The host's other largest moves are Zr by 0.34 Å. The largest moments, in μB, are 2.31 on V and 0.16 on Zr.", "nearest_atoms_Å": ["V 0.00 0.00 0.00", "O -0.61 1.84 0.33", "O 1.79 -0.61 -0.55", "O -0.47 -1.76 0.88", "O -1.66 -0.50 -1.06", "O 1.42 0.39 1.65", "Si -1.80 -1.85 -0.11", "Zr 1.86 1.82 -0.13"]}, "Bader_charges_and_volumes_in_r²SCAN": "V +1.52 e and 8.8 Å³", "elastic_dipole_eV": {"r²SCAN": [20.5, 21.3, 5.4, 2.0, -2.5, -2.7], "HSE06": [20.4, 21.2, 6.0, 2.1, -2.5, -2.7], "PBEsol": [17.7, 18.5, 6.2, 1.8, -2.5, -2.1]}, "relaxation_volume_Å3": {"r²SCAN": 12.6, "HSE06": 12.8, "PBEsol": 11.5}, "relaxation_volume_with_the_Fermi_level_at_the_conduction_band_Å3": {"r²SCAN": 21.5, "HSE06": 21.6, "PBEsol": 19.8}}, "hop": {"largest_moves_between_its_ends": "V by (-0.1, 0.1, 1.5) Å", "barrier_eV": {"r²SCAN": 1.03, "HSE06": 0.99, "PBEsol": 0.95}, "migration_dipole_eV": {"r²SCAN": [4.8, 5.6, -2.9, 2.0, -2.5, -2.7], "HSE06": [5.1, 5.9, -2.8, 2.1, -2.5, -2.7], "PBEsol": [4.0, 4.9, -2.7, 1.8, -2.5, -2.1]}, "migration_volume_Å3": {"r²SCAN": 2.5, "HSE06": 2.8, "PBEsol": 2.2}, "slopes_of_the_barrier": {"meV_per_%_of_biaxial_strain": {"(0 0 1)": {"r²SCAN": -122, "HSE06": -128, "PBEsol": -107}}, "meV_per_%_of_strain_under_uniaxial_stress": {"[1 0 0]": {"r²SCAN": -55, "HSE06": -57, "PBEsol": -46}, "[0 1 0]": {"r²SCAN": -62, "HSE06": -65, "PBEsol": -55}}}, "classical_rates_with_an_assumed_prefactor_of_1e13_per_s": {"at_400_°C": {"log10_of_hops_per_s": {"r²SCAN": 5.3, "HSE06": 5.6, "PBEsol": 5.9}, "factor_at_1_GPa_of_pressure": {"r²SCAN": 0.76, "HSE06": 0.74, "PBEsol": 0.79}, "range_of_the_methods_in_decades": 0.6}}}, "agreement_of_the_methods": "Each of the defect's volumes and slopes has 3 methods. Of the 8 that aren't close to zero, they agree on every sign, and their range is a median 13% of the largest size.", "series_in_r²SCAN": {"hydrostatic_pressure": {"volume_change_%": [-1.5, 0.0, 1.5], "pressure_GPa": [3.48, 0.0, -3.21], "lowest_form": {"mean_distance_from_V_to_its_6_nearest_O_Å": [2.054, 2.06, 2.067]}, "saddle": {"mean_distance_from_V_to_its_4_nearest_O_Å": [1.993, 1.998, 2.004]}, "barrier_eV": [1.082, 1.032, 0.978]}, "biaxial_strain_on_(0 0 1)": {"strain_%": [-2.0, -1.0, 0.0, 1.0, 2.0], "stress_GPa": [-8.51, -4.05, 0.0, 3.64, 6.89], "volume_change_per_unit_strain": 1.36, "lowest_form": {"mean_distance_from_V_to_its_6_nearest_O_Å": [2.043, 2.052, 2.06, 2.069, 2.079]}, "saddle": {"mean_distance_from_V_to_its_4_nearest_O_Å": [1.984, 1.991, 1.998, 2.006, 2.016]}, "barrier_eV": [1.272, 1.153, 1.032, 0.908, 0.781]}, "uniaxial_stress_along_[1 0 0]_unless_another_is_named": {"strain_%": [-1.0, 0.0, 1.0], "stress_GPa": [-3.81, 0.0, 3.53], "volume_change_per_unit_strain": 0.65, "lowest_form": {"direction": ["[0 1 0]", null, "[1 0 0]"], "mean_distance_from_V_to_its_6_nearest_O_Å": [2.056, 2.06, 2.064]}, "saddle": {"direction": ["[1 0 0]", null, "[0 1 0]"], "mean_distance_from_V_to_its_4_nearest_O_Å": [1.996, 1.998, 2.003]}, "barrier_eV": [1.13, 1.032, 1.01]}}, "run_times": ["r²SCAN relaxation and search for lower states of the perfect supercell, in the DFT code (180 atoms): 416 s on 8 vCPUs (AMD EPYC).", "r²SCAN relaxation and search for lower states, in the DFT code (181 atoms): 352 s on 8 vCPUs (AMD EPYC 9755).", "r²SCAN relaxations and searches for lower states under strain of the perfect supercell, in the DFT code, 4 runs (180 atoms): 612 to 976 s each on 8 vCPUs (AMD EPYC).", "r²SCAN relaxations and searches for lower states under strain, in the DFT code (181 atoms): 3,307 s on 8 vCPUs (AMD EPYC 9755).", "r²SCAN saddle search and search for lower states, in the DFT code (181 atoms): 3,150 s on 8 vCPUs (AMD EPYC 9755).", "r²SCAN saddle searches and searches for lower states under strain, in the DFT code (181 atoms): 7,335 s on 8 vCPUs (AMD EPYC 9755).", "HSE06 relaxation and search for lower states of the perfect supercell, in the DFT code (180 atoms): 40 s on one H100.", "HSE06 relaxation and search for lower states, in the DFT code (181 atoms): 32 s on one H100.", "HSE06 saddle search and search for lower states, in the DFT code (181 atoms): 44 s on one H100.", "PBEsol relaxation and search for lower states of the perfect supercell, in the DFT code (180 atoms): 130 s on 8 vCPUs (AMD EPYC).", "PBEsol relaxation and search for lower states, in the DFT code (181 atoms): 194 s on 8 vCPUs (AMD EPYC 9755).", "PBEsol saddle search and search for lower states, in the DFT code (181 atoms): 452 s on 8 vCPUs (AMD EPYC 9755)."]}